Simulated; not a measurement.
{"formula": "BaAg2Au", "space_group": "R3m", "property": "plasma frequency and Fermi velocity", "method": {"name": "r²SCAN", "program": "The DFT code and BoltzTraP2 26.3.1", "known_error": "In our tests on 28 metals, its plasma frequencies missed the measured ones by 13% in the median and were mostly too high, most of all in the magnets Fe and FeSn, at 1.7 and 2.6 times the measured."}, "notes": ["BoltzTraP2 interpolated the bands from 550 irreducible k-points. The sums over the Fermi surface are at 300 K, without spin–orbit coupling. The plasma frequency is Drude's, unscreened. All electrons are taken to have one mean free path λ, which isn't calculated. Correlations that make electrons heavier are left out."], "structure": {"cell": {"a": 4.753, "c": 16.477}, "sites": [["Ba", "3a", 0, 0, 0], ["Ag", "3a", 0, 0, 0.1998], ["Ag", "3a", 0, 0, 0.5013], ["Au", "3a", 0, 0, 0.7955]], "relaxed_in": "r²SCAN", "starting_structure": "a calculated one from the Alexandria database"}, "values": {"plasma_frequency_eV": 4.06, "rms_fermi_velocity_1e5_m_per_s": 7.69, "resistivity_times_mean_free_path_1e-16_ohm_m2": 24.4, "lowest_plasma_frequency_eV": 2.38, "highest_plasma_frequency_eV": 4.67, "resistivity_times_mean_free_path_along_best_axis_1e-16_ohm_m2": 19.6, "resistivity_times_mean_free_path_along_worst_axis_1e-16_ohm_m2": 47.9}, "ground_state": {"method": "r²SCAN", "program": "dft", "energy_above_hull_meV_per_atom": 51, "magnetic_order": "none"}, "notes_on_the_results": {"notes": ["The plasma frequency is 4.67 eV in the ab plane and 2.38 along c, with a root mean square of 4.06. On their own k-mesh, these sums have 0.29 states per eV and atom at the Fermi level.", "The resistivity times λ is 19.6 × 10⁻¹⁶ Ω m² in the ab plane and 47.9 along c, with a harmonic mean of 24.4."]}, "run_times": {"this_property": ["r²SCAN single point with band energies, 4 runs (4 atoms, 448 k-points): from 14 s (bands at 80 k-points) to 37 s (bands at 320 k-points) on 4 vCPUs (AMD EPYC), summing to 1.7 min.", "r²SCAN single point with band energies (4 atoms, 448 k-points, bands at 550 k-points): 15 s on 16 vCPUs (AMD EPYC).", "BoltzTraP2, band interpolation and Boltzmann transport, 3 runs (4 atoms, 3 bands): from 7 s (196 irreducible k-points) to 11 s (550 irreducible k-points) on 4 vCPUs (Intel Xeon), summing to 26 s.", "Together these used 13 vCPU-minutes."]}}